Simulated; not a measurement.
{"formula": "Sr2Ni(SeO3)2Cl2", "space_group": "P2_1/c", "property": "infrared spectrum", "method": {"name": "r²SCAN+U (U = 2.4 eV on Ni), from the harmonic vibrations at Γ and the Born charges, with those charges from Berry phases, and with the electronic permittivity in HSE06", "program": "dft", "known_error": "In our tests of r²SCAN on 200 measured infrared and Raman lines of 41 crystals, half of the frequencies were within 1.6% and nine in ten within 7%, soft ones worst, but no intensity was compared with a measurement; none of those tests was on a magnet."}, "notes": ["In our tests HSE06's electronic permittivity was 5% below the measured one in MnO, and 7 to 25% below PBEsol+U's in four oxides.", "By symmetry, the optical modes are 18Ag + 18Bg, seen in Raman spectra alone; and 20Au + 19Bu, seen in infrared spectra alone.", "Only a few kinds of bond are examined in naming a mode's motion, so it may also stretch others.", "The lines are at their harmonic, transverse frequencies. Stability away from Γ wasn't calculated. Intensities are areas, averaged over directions and for a mole of the formula as it's written. A relative one has the largest as 100, and is null where symmetry forbids the line. Brackets give the direction of the field that is absorbed. Only the main shares of the kinetic energy are given.", "The remaining notes are on the crystal's structure and ground state.", "In our tests on oxides of divalent Mn or Ni, the gap in r²SCAN with a U was mostly too narrow, by up to 1.8 eV.", "r²SCAN+U can choose the wrong magnetic order, or give one to a crystal that really has none."], "values": {"infrared_active_lines": 39, "strongest_line_cm-1": 680, "its_intensity_km_per_mol": 1275, "total_intensity_km_per_mol": 5283, "highest_polar_longitudinal_frequency_cm-1": 854, "lines": [{"frequency_cm-1": 62, "symmetry": "Bg", "relative_intensity": null, "raman_active": true, "kinetic_energy": "Sr 72%, Se 16%"}, {"frequency_cm-1": 63, "symmetry": "Ag", "relative_intensity": null, "raman_active": true, "kinetic_energy": "Sr 68%"}, {"frequency_cm-1": 65, "symmetry": "Bu (⊥ b)", "relative_intensity": 3, "raman_active": false, "kinetic_energy": "Se 35%, O 19%, Cl 18%"}, {"frequency_cm-1": 66, "symmetry": "Au (∥ b)", "relative_intensity": 0, "raman_active": false, "kinetic_energy": "Se 36%, O 19%, Cl 16%"}, {"frequency_cm-1": 79, "symmetry": "Au (∥ b)", "relative_intensity": 3, "raman_active": false, "kinetic_energy": "Cl 30%, Sr 23%, O 23%"}, {"frequency_cm-1": 82, "symmetry": "Bg", "relative_intensity": null, "raman_active": true, "kinetic_energy": "Cl 35%, O 33%, Se 22%"}, {"frequency_cm-1": 85, "symmetry": "Ag", "relative_intensity": null, "raman_active": true, "kinetic_energy": "Sr 45%, O 22%, Se 19%"}, {"frequency_cm-1": 85, "symmetry": "Bu (⊥ b)", "relative_intensity": 13, "raman_active": false, "kinetic_energy": "Sr 38%, Cl 30%"}, {"frequency_cm-1": 92, "symmetry": "Au (∥ b)", "relative_intensity": 1, "raman_active": false, "kinetic_energy": "Sr 80%"}, {"frequency_cm-1": 94, "symmetry": "Bg", "relative_intensity": null, "raman_active": true, "kinetic_energy": "Sr 34%, Cl 27%, O 23%"}, {"frequency_cm-1": 96, "symmetry": "Ag", "relative_intensity": null, "raman_active": true, "kinetic_energy": "Sr 75%, Se 16%"}, {"frequency_cm-1": 105, "symmetry": "Bg", "relative_intensity": null, "raman_active": true, "kinetic_energy": "Sr 44%, Se 27%, O 23%"}, {"frequency_cm-1": 107, "symmetry": "Ag", "relative_intensity": null, "raman_active": true, "kinetic_energy": "Cl 66%, O 21%"}, {"frequency_cm-1": 110, "symmetry": "Bu (⊥ b)", "relative_intensity": 5, "raman_active": false, "kinetic_energy": "Sr 46%, O 29%"}, {"frequency_cm-1": 110, "symmetry": "Au (∥ b)", "relative_intensity": 1, "raman_active": false, "kinetic_energy": "Ni 28%, Sr 25%, Cl 20%"}, {"frequency_cm-1": 119, "symmetry": "Ag", "relative_intensity": null, "raman_active": true, "kinetic_energy": "Se 41%, O 28%, Sr 19%", "motion": "shifts SeO₃ groups"}, {"frequency_cm-1": 120, "symmetry": "Au (∥ b)", "relative_intensity": 0, "raman_active": false, "kinetic_energy": "Sr 54%, Cl 21%"}, {"frequency_cm-1": 126, "symmetry": "Bg", "relative_intensity": null, "raman_active": true, "kinetic_energy": "Se 43%, O 29%", "motion": "shifts SeO₃ groups"}, {"frequency_cm-1": 134, "symmetry": "Au (∥ b)", "relative_intensity": 6, "raman_active": false, "kinetic_energy": "Sr 42%, Cl 22%, Se 17%"}, {"frequency_cm-1": 137, "symmetry": "Ag", "relative_intensity": null, "raman_active": true, "kinetic_energy": "Sr 35%, Se 34%, O 28%"}, {"frequency_cm-1": 138, "symmetry": "Bu (⊥ b)", "relative_intensity": 4, "raman_active": false, "kinetic_energy": "Cl 59%, Sr 18%"}, {"frequency_cm-1": 142, "symmetry": "Bu (⊥ b)", "relative_intensity": 0, "raman_active": false, "kinetic_energy": "Sr 52%, Cl 17%"}, {"frequency_cm-1": 142, "symmetry": "Ag", "relative_intensity": null, "raman_active": true, "kinetic_energy": "Se 37%, Sr 33%, O 23%"}, {"frequency_cm-1": 149, "symmetry": "Bg", "relative_intensity": null, "raman_active": true, "kinetic_energy": "Se 32%, Cl 30%, Sr 24%"}, {"frequency_cm-1": 149, "symmetry": "Au (∥ b)", "relative_intensity": 0, "raman_active": false, "kinetic_energy": "Cl 38%, O 25%, Ni 15%"}, {"frequency_cm-1": 163, "symmetry": "Bg", "relative_intensity": null, "raman_active": true, "kinetic_energy": "Sr 39%, Cl 30%, Se 18%"}, {"frequency_cm-1": 163, "symmetry": "Bu (⊥ b)", "relative_intensity": 1, "raman_active": false, "kinetic_energy": "Ni 41%, O 28%"}, {"frequency_cm-1": 165, "symmetry": "Bu (⊥ b)", "relative_intensity": 17, "raman_active": false, "kinetic_energy": "Cl 46%, Sr 23%, Se 16%"}, {"frequency_cm-1": 173, "symmetry": "Ag", "relative_intensity": null, "raman_active": true, "kinetic_energy": "Cl 86%"}, {"frequency_cm-1": 181, "symmetry": "Au (∥ b)", "relative_intensity": 2, "raman_active": false, "kinetic_energy": "Ni 30%, Se 30%, Cl 21%"}, {"frequency_cm-1": 184, "symmetry": "Au (∥ b)", "relative_intensity": 3, "raman_active": false, "kinetic_energy": "Cl 38%, O 28%, Ni 19%"}, {"frequency_cm-1": 184, "symmetry": "Bg", "relative_intensity": null, "raman_active": true, "kinetic_energy": "Cl 64%, O 17%"}, {"frequency_cm-1": 190, "symmetry": "Ag", "relative_intensity": null, "raman_active": true, "kinetic_energy": "Cl 49%, Se 34%, O 16%"}, {"frequency_cm-1": 193, "symmetry": "Bu (⊥ b)", "relative_intensity": 0, "raman_active": false, "kinetic_energy": "Cl 30%, Se 27%, O 26%"}, {"frequency_cm-1": 199, "symmetry": "Ag", "relative_intensity": null, "raman_active": true, "kinetic_energy": "O 47%, Cl 36%"}, {"frequency_cm-1": 201, "symmetry": "Bg", "relative_intensity": null, "raman_active": true, "kinetic_energy": "Cl 59%, Sr 26%"}, {"frequency_cm-1": 201, "symmetry": "Bu (⊥ b)", "relative_intensity": 2, "raman_active": false, "kinetic_energy": "O 44%, Se 21%"}, {"frequency_cm-1": 202, "symmetry": "Bg", "relative_intensity": null, "raman_active": true, "kinetic_energy": "O 52%, Sr 19%"}, {"frequency_cm-1": 203, "symmetry": "Au (∥ b)", "relative_intensity": 1, "raman_active": false, "kinetic_energy": "O 53%, Cl 21%, Se 17%", "motion": "turns SeO₃ groups"}, {"frequency_cm-1": 215, "symmetry": "Au (∥ b)", "relative_intensity": 19, "raman_active": false, "kinetic_energy": "Ni 57%, Cl 39%"}, {"frequency_cm-1": 216, "symmetry": "Bu (⊥ b)", "relative_intensity": 0, "raman_active": false, "kinetic_energy": "Ni 56%, Cl 30%"}, {"frequency_cm-1": 226, "symmetry": "Au (∥ b)", "relative_intensity": 0, "raman_active": false, "kinetic_energy": "Ni 43%, O 37%"}, {"frequency_cm-1": 226, "symmetry": "Bu (⊥ b)", "relative_intensity": 7, "raman_active": false, "kinetic_energy": "Ni 49%, O 31%"}, {"frequency_cm-1": 235, "symmetry": "Ag", "relative_intensity": null, "raman_active": true, "kinetic_energy": "O 88%", "motion": "turns SeO₃ groups"}, {"frequency_cm-1": 245, "symmetry": "Bg", "relative_intensity": null, "raman_active": true, "kinetic_energy": "O 86%", "motion": "turns SeO₃ groups"}, {"frequency_cm-1": 254, "symmetry": "Au (∥ b)", "relative_intensity": 1, "raman_active": false, "kinetic_energy": "O 65%, Ni 26%"}, {"frequency_cm-1": 258, "symmetry": "Bu (⊥ b)", "relative_intensity": 7, "raman_active": false, "kinetic_energy": "O 58%, Ni 30%"}, {"frequency_cm-1": 267, "symmetry": "Ag", "relative_intensity": null, "raman_active": true, "kinetic_energy": "O 75%", "motion": "turns SeO₃ groups"}, {"frequency_cm-1": 272, "symmetry": "Bg", "relative_intensity": null, "raman_active": true, "kinetic_energy": "O 71%", "motion": "turns SeO₃ groups"}, {"frequency_cm-1": 276, "symmetry": "Bu (⊥ b)", "relative_intensity": 22, "raman_active": false, "kinetic_energy": "O 69%, Ni 23%"}, {"frequency_cm-1": 276, "symmetry": "Au (∥ b)", "relative_intensity": 7, "raman_active": false, "kinetic_energy": "O 58%, Ni 30%"}, {"frequency_cm-1": 393, "symmetry": "Au (∥ b)", "relative_intensity": 4, "raman_active": false, "kinetic_energy": "O 89%", "motion": "bends SeO₃ groups"}, {"frequency_cm-1": 397, "symmetry": "Ag", "relative_intensity": null, "raman_active": true, "kinetic_energy": "O 90%", "motion": "bends SeO₃ groups"}, {"frequency_cm-1": 399, "symmetry": "Bg", "relative_intensity": null, "raman_active": true, "kinetic_energy": "O 91%", "motion": "bends SeO₃ groups"}, {"frequency_cm-1": 404, "symmetry": "Ag", "relative_intensity": null, "raman_active": true, "kinetic_energy": "O 93%", "motion": "bends SeO₃ groups"}, {"frequency_cm-1": 405, "symmetry": "Bu (⊥ b)", "relative_intensity": 9, "raman_active": false, "kinetic_energy": "O 88%", "motion": "bends SeO₃ groups"}, {"frequency_cm-1": 415, "symmetry": "Bg", "relative_intensity": null, "raman_active": true, "kinetic_energy": "O 92%", "motion": "bends SeO₃ groups"}, {"frequency_cm-1": 423, "symmetry": "Au (∥ b)", "relative_intensity": 6, "raman_active": false, "kinetic_energy": "O 91%", "motion": "bends SeO₃ groups"}, {"frequency_cm-1": 424, "symmetry": "Bu (⊥ b)", "relative_intensity": 3, "raman_active": false, "kinetic_energy": "O 92%", "motion": "bends SeO₃ groups"}, {"frequency_cm-1": 497, "symmetry": "Bu (⊥ b)", "relative_intensity": 33, "raman_active": false, "kinetic_energy": "O 77%, Se 18%", "motion": "bends SeO₃ groups"}, {"frequency_cm-1": 504, "symmetry": "Ag", "relative_intensity": null, "raman_active": true, "kinetic_energy": "O 84%, Se 16%", "motion": "bends SeO₃ groups"}, {"frequency_cm-1": 514, "symmetry": "Bg", "relative_intensity": null, "raman_active": true, "kinetic_energy": "O 85%", "motion": "bends SeO₃ groups"}, {"frequency_cm-1": 522, "symmetry": "Au (∥ b)", "relative_intensity": 5, "raman_active": false, "kinetic_energy": "O 79%", "motion": "bends SeO₃ groups"}, {"frequency_cm-1": 671, "symmetry": "Ag", "relative_intensity": null, "raman_active": true, "kinetic_energy": "O 83%, Se 17%", "motion": "stretches Se–O antisymmetrically"}, {"frequency_cm-1": 674, "symmetry": "Bg", "relative_intensity": null, "raman_active": true, "kinetic_energy": "O 83%, Se 17%", "motion": "stretches Se–O antisymmetrically"}, {"frequency_cm-1": 677, "symmetry": "Au (∥ b)", "relative_intensity": 7, "raman_active": false, "kinetic_energy": "O 83%, Se 17%", "motion": "stretches Se–O antisymmetrically"}, {"frequency_cm-1": 680, "symmetry": "Bu (⊥ b)", "relative_intensity": 100, "raman_active": false, "kinetic_energy": "O 83%, Se 17%", "motion": "stretches Se–O antisymmetrically"}, {"frequency_cm-1": 733, "symmetry": "Au (∥ b)", "relative_intensity": 76, "raman_active": false, "kinetic_energy": "O 85%, Se 15%", "motion": "stretches Se–O antisymmetrically"}, {"frequency_cm-1": 747, "symmetry": "Bu (⊥ b)", "relative_intensity": 7, "raman_active": false, "kinetic_energy": "O 86%", "motion": "stretches Se–O"}, {"frequency_cm-1": 748, "symmetry": "Ag", "relative_intensity": null, "raman_active": true, "kinetic_energy": "O 84%, Se 16%", "motion": "stretches Se–O antisymmetrically"}, {"frequency_cm-1": 763, "symmetry": "Bg", "relative_intensity": null, "raman_active": true, "kinetic_energy": "O 86%", "motion": "stretches Se–O"}, {"frequency_cm-1": 830, "symmetry": "Bu (⊥ b)", "relative_intensity": 26, "raman_active": false, "kinetic_energy": "O 88%", "motion": "stretches Se–O"}, {"frequency_cm-1": 832, "symmetry": "Ag", "relative_intensity": null, "raman_active": true, "kinetic_energy": "O 88%", "motion": "stretches Se–O"}, {"frequency_cm-1": 836, "symmetry": "Bg", "relative_intensity": null, "raman_active": true, "kinetic_energy": "O 87%", "motion": "stretches Se–O"}, {"frequency_cm-1": 841, "symmetry": "Au (∥ b)", "relative_intensity": 13, "raman_active": false, "kinetic_energy": "O 87%", "motion": "stretches Se–O"}]}, "structure": {"cell": {"a": 5.351, "b": 6.466, "c": 13.082, "beta": 111.37}, "sites": [["Sr", "4e", 0.2832, 0.2013, 0.7667], ["Ni", "2a", 0, 0, 0], ["Se", "4e", 0.4212, 0.74, 0.927], ["Cl", "4e", 0.0622, 0.6773, 0.1041], ["O", "4e", 0.1244, 0.6249, 0.3797], ["O", "4e", 0.3835, 0.0778, 0.1056], ["O", "4e", 0.3812, 0.5722, 0.8246]], "relaxed_in": "r²SCAN+U (U = 2.4 eV on Ni)", "starting_structure": "a calculated one from the Materials Project"}, "ground_state": {"method": "r²SCAN+U", "program": "dft", "energy_above_hull_meV_per_atom": 0, "magnetic_order": "antiferromagnetic"}, "notes_on_the_results": {"notes": ["The Born charges, as means over directions and each element's atoms, are 2.68 for Sr, 2.19 for Ni, 2.58 for Se, −1.23 for Cl and −1.71 for O. A line's dipole needn't follow from the mean Born charges, since their principal values run from 1.61 to 3.12 for Se, from −1.61 to −0.85 for Cl and from −2.74 to −1.04 for O."]}, "run_times": {"this_property": ["r²SCAN+U finite-difference Γ-point phonons with their ground state (52 atoms, 12 k-points, spin-polarised): 34 min on 16 vCPUs (Intel Xeon).", "r²SCAN+U single point with Berry-phase polarisation, 40 runs (52 atoms, 24 k-points, spin-polarised): 41 s to 3.1 min each on 16 vCPUs (Intel Xeon), summing to 76 min.", "HSE06 single point (52 atoms, 9 k-points, spin-polarised): 2.8 min on 16 vCPUs (Intel Xeon).", "HSE06 DFPT permittivity and Born charges with their ground state (52 atoms, 9 k-points, further k-points of its own for the field's response, spin-polarised): 25 min on 32 vCPUs (Intel Xeon).", "Together these used 43 vCPU-hours."]}}